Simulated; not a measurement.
{"formula": "WNi6Cu", "space_group": "P4/mmm", "property": "optical response and colour of a metal", "method": {"name": "r²SCAN", "program": "dft", "known_error": "In our tests on 21 metals, its reflectance near 633 nm missed the measured one by 4 percentage points in the median, but by 19 to 28 in copper, TiN and AuAl₂, and in an earlier test by 38 in VN."}, "notes": ["The spectrum is that of independent particles, without local fields or spin–orbit coupling. The free electrons' damping isn't calculated, but taken as 0.1 eV. The transitions between bands are smeared by 0.1 eV, and their lifetimes, which would smooth peaks and dips, are left out.", "A reflectance is a flat surface's at normal incidence, and the colour is that of its mirror reflection in daylight. They and ε are means over polarisations. The film is free-standing and has that mean ε, and the sunlight is AM1.5G. The sphere is far smaller than the wavelength, and a value for a range is a mean over photon energy.", "These are the figures of the magnetic order that is given, and can change much with that order. The plasma energy and colour can be far off if the moments are false.", "The lowest plasmon is taken as the first energy at which ε₁ rises through zero with an ε₂ under 2, or under 5 if that zero is sharp."], "caution": "The crystal's structure or ground state is in some doubt; see the notes after the results.", "values": {"unscreened_plasma_energy_of_free_electrons_eV": 2.92, "least_unscreened_plasma_energy_over_polarisations_eV": 2.21, "polarisation_of_plasmon_and_onset": "across c", "lowest_plasmon_eV": null, "interband_onset_eV": null, "reflectance_percent": {"450 nm": 66, "550 nm": 66, "633 nm": 67, "650 nm": 67}, "permittivity_at_633_nm": {"ε1": -9.1, "ε2": 35}, "interband_ε2": {"0.5 eV": 50, "0.75 eV": 74, "1 eV": 69, "1.25 eV": 61, "1.5 eV": 60, "2 eV": 34, "3 eV": 18, "5 eV": 6.9}, "plasmonic_quality_−ε1/ε2_at_633_nm": 0.26, "colour_CIELAB": {"L*": 85, "a*": 1, "b*": 0, "C*": 1}, "sunlight_absorbed_by_an_opaque_piece_percent": 33, "daylight_through_a_10_nm_film_percent": 13, "width_of_hyperbolic_range_eV": 0.0, "absorption_of_a_small_sphere_in_water_um2_per_um3": {"400 to 700 nm": 9.8, "700 to 1350 nm": 2.4}, "mean_interband_ε2_from_800_to_2500_nm": 66}, "structure": {"cell": {"a": 3.573, "c": 6.972}, "sites": [["W", "1a", 0, 0, 0], ["Ni", "1c", 0.5, 0.5, 0], ["Ni", "1d", 0.5, 0.5, 0.5], ["Ni", "4i", 0, 0.5, 0.251], ["Cu", "1b", 0, 0, 0.5]], "relaxed_in": "r²SCAN", "starting_structure": "a calculated one from the Alexandria database"}, "ground_state": {"method": "r²SCAN", "program": "dft", "energy_above_hull_meV_per_atom": 12, "magnetic_order": "ferromagnetic"}, "notes_on_the_results": {"notes": ["The free electrons' plasma energy is 2.92 eV (3.2 across c and 2.2 along c). The plasmon is given for light polarised across c, where the crystal conducts best. That polarisation's ε₁ first rises through zero at 0.36 eV, but with an ε₂ of 54 that is too damped to count as a plasmon. That polarisation has no plasmon up to 24 eV.", "Up to 8 eV, the mean ε₂ of the transitions between bands has a local peak of 74 at 0.8 eV. For light polarised across c, the ε₂ of the transitions between bands is already over 1 at 0.3 eV, the lowest energy that is looked at, so no onset is given.", "The absorption of a small sphere of it in water has no strong, clear peak between 0.5 and 5 eV, but rises to 78 μm² per μm³ by 5 eV. The sphere's plasmon needs ε₁ near −3.5 and a small ε₂.", "From 0.3 eV, the lowest energy that is looked at, to 0.35 eV, ε₁ is negative for one polarisation and positive for another. But to count as hyperbolic it has to be larger in size than ε₂ in both, and no such range is 0.05 eV wide. Within that stretch it comes nearest at 0.30 eV, where ε is −34 + 71i across c and 35 + 60i along c.", "The remaining notes are on the crystal's structure and ground state.", "DFT often gives a metal weak moments that the real one lacks, so this one's may not be real."]}, "run_times": {"this_property": ["r²SCAN single point with independent-particle optics (8 atoms, 968 k-points, 484-point k-mesh for the optics, 137 bands, k·p interpolation between the k-points, spin-polarised): 3.6 min on 4 vCPUs (AMD EPYC)."]}}